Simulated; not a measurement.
{"formula": "Hf2ZrPd4As4", "space_group": "Pm", "property": "band gap", "method": {"name": "HSE06, without phonons or spin–orbit coupling, but for the values that name the coupling", "program": "dft", "known_error": "In our tests HSE06 closed several narrow gaps, of up to 0.3 eV, and an optical one of 0.75 eV. A zero can also be false where the real crystal has a lower symmetry."}, "values": {"band_gap_eV": 0.0, "band_gap_with_spin_orbit_eV": 0.0}, "structure": {"cell": {"a": 6.609, "b": 3.902, "c": 7.694, "beta": 90.54}, "sites": [["Hf", "1a", 0, 0, 0], ["Hf", "1b", 0.424, 0.5, 0.4897], ["Zr", "1a", 0.5046, 0, 0.8686], ["Pd", "1a", 0.1085, 0, 0.6179], ["Pd", "1a", 0.5915, 0, 0.2443], ["Pd", "1b", 0.3224, 0.5, 0.1219], ["Pd", "1b", 0.8154, 0.5, 0.7407], ["As", "1a", 0.1838, 0, 0.3047], ["As", "1a", 0.7062, 0, 0.5543], ["As", "1b", 0.215, 0.5, 0.8065], ["As", "1b", 0.7301, 0.5, 0.0639]], "relaxed_in": "r²SCAN", "starting_structure": "a calculated one from the Open Quantum Materials Database"}, "ground_state": {"method": "r²SCAN", "program": "dft", "energy_above_hull_meV_per_atom": 0, "band_gap_eV": 0.0, "band_gap_with_spin_orbit_eV": 0.0, "magnetic_order": "none"}, "notes_on_the_results": {"notes": ["The valence and conduction bands overlap, by at least 0.41 eV.", "When HSE06 is made self-consistent with spin–orbit coupling, any gap is still under 0.05 eV."]}, "run_times": {"this_property": ["HSE06 single point with band energies (11 atoms, 72 k-points, bands at 10 k-points): 5.1 min on 16 vCPUs (AMD EPYC).", "HSE06+SOC single point with band energies (11 atoms, 72 k-points, bands at 2 k-points): 13 min on 32 vCPUs (AMD EPYC).", "Together these used 8.2 vCPU-hours."]}}